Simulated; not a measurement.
{"formula": "HfTa2Ga2", "space_group": "P4/mbm", "property": "Bader charges", "method": {"name": "r²SCAN, with Bader's analysis of the density", "program": "our DFT code", "known_error": "In our tests on over 100 crystals, our DFT code's and VASP's mean charges of an element differed by 0.01 e in the median, and by about 0.3 e at most, in perchlorates, where our DFT code's match a calculation with all the electrons."}, "notes": ["A Bader charge is not an oxidation state: in a salt it's usually smaller, and in an alloy it also counts how the atoms share the space.", "Our own script averages the atoms' charges, and gives any maximum of the density on a bond between two like atoms of a non-metal or metalloid to those atoms.", "Electrons between the atoms, as in an electride, count as an atom's unless the density has a maximum there.", "The values leave out spin–orbit coupling."], "values": {"mean_charges_e": {"Hf": 1.2, "Ta": 0.51, "Ga": -1.11}, "mean_basin_volumes_Å3": {"Hf": 15.4, "Ta": 18.0, "Ga": 17.3}}, "structure": {"cell": {"a": 7.029, "c": 3.48}, "sites": [["Hf", "2a", 0, 0, 0], ["Ta", "4h", 0.174, 0.674, 0.5], ["Ga", "4g", 0.3754, 0.8754, 0]], "relaxed_in": "r²SCAN", "starting_structure": "a calculated one from the Alexandria database"}, "ground_state": {"method": "r²SCAN", "program": "our DFT code", "energy_above_hull_meV_per_atom": 70, "magnetic_order": "none"}, "run_times": {"this_property": ["Our DFT code, r²SCAN single point with Bader charges (10 atoms, 504 k-points): 50 s on 4 vCPUs (Intel Xeon)."]}}